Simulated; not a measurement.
{"formula": "VNiRhGa", "space_group": "I-4m2", "property": "plasma frequency and Fermi velocity", "method": {"name": "r²SCAN", "program": "The DFT code and BoltzTraP2 26.3.1", "known_error": "In our tests on 28 metals, its plasma frequencies missed the measured ones by 13% in the median and were mostly too high, most of all in the magnets Fe and FeSn, at 1.7 and 2.6 times the measured."}, "notes": ["BoltzTraP2 interpolated the bands from 330 irreducible k-points. The sums over the Fermi surface are at 300 K, without spin–orbit coupling. The plasma frequency is Drude's, unscreened. All electrons are taken to have one mean free path λ, which isn't calculated. Correlations that make electrons heavier are left out.", "These are the figures of the magnetic order that is given, and can change much with that order.", "The remaining notes are on the crystal's structure and ground state.", "r²SCAN can give a metal moments that are too large, or that the real one lacks, and can choose the wrong order."], "structure": {"cell": {"a": 3.81, "c": 7.029}, "sites": [["V", "2a", 0, 0, 0], ["Ni", "2c", 0, 0.5, 0.25], ["Rh", "2d", 0, 0.5, 0.75], ["Ga", "2b", 0, 0, 0.5]], "relaxed_in": "r²SCAN", "starting_structure": "a calculated one from the Alexandria database"}, "values": {"plasma_frequency_eV": 3.05, "rms_fermi_velocity_1e5_m_per_s": 3.54, "resistivity_times_mean_free_path_1e-16_ohm_m2": 20.6, "lowest_plasma_frequency_eV": 2.44, "highest_plasma_frequency_eV": 3.31, "resistivity_times_mean_free_path_along_best_axis_1e-16_ohm_m2": 17.8, "resistivity_times_mean_free_path_along_worst_axis_1e-16_ohm_m2": 29.8, "spin_polarisation_of_current_percent": 63}, "ground_state": {"method": "r²SCAN", "program": "dft", "energy_above_hull_meV_per_atom": 4, "magnetic_order": "ferromagnetic"}, "notes_on_the_results": {"notes": ["The plasma frequency is 3.31 eV in the ab plane and 2.44 along c, with a root mean square of 3.05.", "The resistivity times λ is 17.8 × 10⁻¹⁶ Ω m² in the ab plane and 29.8 along c, with a harmonic mean of 20.6.", "The mean plasma frequency is 2.75 eV for the majority spin and 1.31 eV for the minority spin, which add in squares. In these sums the two spins have 0.29 and 0.07 states per eV and atom, with root-mean-square velocities of 3.58 and 3.36 × 10⁵ m/s. With one relaxation time, the current's spin polarisation is 63%, in favour of the majority spin."]}, "run_times": {"this_property": ["r²SCAN single point with band energies, 3 runs (4 atoms, 4,800 k-points, spin-polarised): from 17 s (bands at 163 k-points) to 23 s (bands at 320 k-points) on 16 vCPUs (AMD EPYC), summing to 61 s.", "BoltzTraP2, band interpolation and Boltzmann transport, 2 runs (4 atoms): 13 s (8 bands, 163 irreducible k-points) and 14 s (9 bands, 330 irreducible k-points) on 4 vCPUs (AMD EPYC).", "Together these used 18 vCPU-minutes."]}}